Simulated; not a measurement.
{"formula": "RbCoTc2O8", "space_group": "P-3", "property": "magnetic ground state among collinear orders", "method": {"name": "r²SCAN+U (U = 2.3 eV on Co)", "program": "dft", "known_error": "On oxides and halides with a U in our tests, it told rightly whether a magnet has a net moment or is an antiferromagnet in 158 of 184, missed measured ordered moments by 0.3 μB on average, and gave an order to 10 of 11 that really have none. Its competing phases and elements may have used any of our builds. Put on one zero, their energies agreed within 0.13 meV per atom in nine of ten, but about one magnetic run in fifty ended in another state."}, "notes": ["The moments are spins alone, and a site's is that within a sphere whose radius is about 0.4 of its atom's shortest bond.", "A label such as O1 counts that element's sites, in the structure's order."], "caution": "Some of these results are doubtful; see the notes after them.", "values": {"magnetic_order": "ferromagnetic", "kind_of_order_is_decided_in_this_method": true, "net_moment_μB_per_formula_unit": 2.0, "magnetisation_T": 0.12, "site_moments_μB": {"Co": 2.49, "Tc": -0.17, "O1": -0.04}, "spin_polarisation_at_fermi_level_percent": -100, "whole_band_gap_of_the_insulating_spin_eV": 2.89, "list_of_orders": [{"order": "parallel spins", "energy_meV_per_magnetic_atom": 0}, {"order": "spins opposed in none of the Co–Co pairs at 5.40 Å and all at 7.79 Å", "energy_meV_per_magnetic_atom": 6.2}, {"order": "spins opposed in 1/3 of the Co–Co pairs at 5.40 Å and half at 7.79 Å", "energy_meV_per_magnetic_atom": 38}, {"order": "spins opposed in 2/3 of the Co–Co pairs at 5.40 Å and all at 7.79 Å", "energy_meV_per_magnetic_atom": 61}]}, "structure": {"cell": {"a": 5.397, "c": 7.791}, "sites": [["Rb", "1a", 0, 0, 0], ["Co", "1b", 0, 0, 0.5], ["Tc", "2d", "1/3", "2/3", 0.2764], ["O", "2d", "1/3", "2/3", 0.0555], ["O", "6g", 0.0626, 0.3323, 0.345]], "relaxed_in": "r²SCAN+U (U = 2.3 eV on Co)", "starting_structure": "a calculated one from the Alexandria database"}, "ground_state": {"method": "r²SCAN+U", "program": "dft", "energy_above_hull_meV_per_atom": 64}, "notes_on_the_results": {"notes": ["By their coarse meshes of k-points, the list's energies can be several meV off.", "The polarisation is averaged over about 0.1 eV, and is negative since it favours the minority spin.", "The pairs that O bridges at over 140° are Co–O–Tc at 3.57 Å (141°), all opposed.", "This is the lowest state found from 15 collinear starts. The list's distances and energies, per Co, are from rougher runs with fewer k-points, on the structure relaxed from parallel spins. The list leaves out further states, from +64 up.", "The Co ions lie on a symmetry axis and, by a rough count from the net moment, may have their d level partly filled. Uniform strains that split it led to no clearly lower state, but no run started from a Jahn–Teller distortion that alternates from ion to ion. So r²SCAN+U could have missed a gap that needs such a distortion, or an order of the orbitals or charges.", "The electrons with a U may settle in several states, and this is the lowest that a search found in this cell.", "The ground state's Fermi level lies about 0.3 eV above a gap of about 1.8 eV, with 1 electron between them for every 12 atoms. It is a half-metal, with its gap in the majority spin.", "The crystal comes out as a metal with its U, which suits insulators: a U favours moments, and an order of charges or orbitals that would open a gap can be missed."]}}